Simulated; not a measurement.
{"film": "densified amorphous SiO₂", "guest": "Zr", "method": "Plane-wave PAW DFT in our DFT code, at Γ, in fixed periodic cells with one added atom of the guest. Many starts were proposed by a learned potential, and r²SCAN found every structure here, with a cutoff of 330 eV, coarse grids and a held total spin. Energies are single points at those structures, with a free spin and the program's search for lower electronic states, in r²SCAN, r²SCAN+rVV10 and PBEsol at 570 eV, and in HSE06 and DD-PBE0 at 510 eV. (The cutoffs are smooth, and the program's warnings quote their upper ends, 10% higher.) Another method may prefer another site, spin or path than r²SCAN's. DD-PBE0 is PBE0 with 1/ε∞ of exact exchange, here 0.43. A full shell with a wide gap was tested for a magnetic state only in r²SCAN. There is no spin–orbit coupling, and no thermal or zero-point term. A cell's highest filled and lowest empty Kohn–Sham levels are given where they lie at the guest, shifted for its images, which can put them outside the gap.", "cells": "The film is modelled by 5 periodic cells, with no surface, which were chosen from 12 for a low energy and a wide gap. Each was built from chosen groups, with no dangling bond, by Wooten, Winer and Weaire's bond switching on our own rough springs, at a chosen 2.7 g/cm³, so its chemistry is assumed, and a deposited film has more defects. The learned potential PET-MAD-S 1.6 then relaxed each, with or without a brief anneal, and kept whichever of 40 or more local disturbances lowered it, and r²SCAN+rVV10 relaxed it to zero stress. This record uses 2 of them.", "check_against_measurements": "We found no measured energy of solution or charge level to check these against. Ten ions' bonds in silica, two silicate glasses and As₂Se₃ were a mean of 3.7% from those in X-ray absorption, and mostly too long, which missed our mark of 3%. The measured ions have compensating charges nearby, which these lack, and six are in a glass of another composition.", "known_errors": "Cells scatter by a median 0.14 eV, and in 10 trials another seed's first search moved the stablest energy by a mean of 0.15 eV (each about 6% of a typical one), and at worst by 0.65 eV. In cells four times as large, 9 energies at charge +1 moved by a mean of 0.02 eV (about 1%), 16 at +2 by 0.10 eV (2%), and 10 at higher charges by 0.25 eV (5%), and at worst by 0.53 eV. About a tenth of charged sites have a potential that is centred away from the guest, and can be further off. VASP's r²SCAN, at the same structures, differed from 21 energies of solution by a mean of 0.04 eV (1.5%). A search twice as hard found a site over 0.1 eV lower for 16 of 81 charges, and ended that much higher for 3. Real films have rarer and deeper sites, and other defects, than a few small cells do, and their density may differ.", "film_alone": {"atoms_in_a_cell": {"Si": 40, "O": 80}, "density_g_per_cm3": 2.57, "r²SCAN_permittivity_at_Γ_as_a_median_of_three_cells": {"static": 4.32, "optical": 2.33}, "gap_at_Γ_eV": {"r²SCAN": 6.37, "r²SCAN+rVV10": 6.26, "PBEsol": 5.62, "HSE06": 7.54, "DD-PBE0": 10.23}}, "definitions": "An energy of solution is that of moving one atom from its own crystal (hcp Zr, relaxed in each semilocal method on a dense mesh), or from the vacuum, to the lowest site found in a cell. Any electrons go to or from the middle of that method's gap. A real contact sets another Fermi level, and each eV higher adds the charge × 1 eV, so a negative energy needn't mean that the metal dissolves. A charge is the whole cell's, and needn't be the guest's oxidation state. Its images are corrected by Kumagai and Oba's scheme. Charges from 0 to +3 were tried. A learned potential relaxed over 100 starts in a cell, in its voids and its bonds, and at each charge r²SCAN relaxed the lowest few and some others. In cell 2 r²SCAN also started from low sites found there for Hf. The guest replaces no atom, so a slow reaction with the film could end lower. A charge has values only if r²SCAN leaves no loose electron, hole or spin in the film in at least half of the cells, though the film's own bonds may take up or give a pair of electrons. A level under 0 or over the gap lies in a band. Two of the film's atoms count as bonded up to 0.33 Å over their covalent radii's sum, unless both are Si, Ge, B or P and they share two or more N, O or C neighbours. A bond is listed as broken or made only if their distance also changes by over 0.5 Å, and a metal's contacts with metals, Si or Ge aren't listed.", "stablest_charge_at_mid-gap": {"r²SCAN": "+2", "r²SCAN+rVV10": "+2", "PBEsol": "+2", "HSE06": "+2", "DD-PBE0": "+2"}, "its_mean_energy_of_solution_eV": {"from_its_crystal": {"r²SCAN": 0.44, "r²SCAN+rVV10": 0.21, "PBEsol": 0.47}, "from_the_free_atom": {"r²SCAN": -5.23, "r²SCAN+rVV10": -5.75, "PBEsol": -6.31, "HSE06": -5.67, "DD-PBE0": -6.0}}, "references'_moments_μB": {"the_free_atom": 4.0}, "mean_charge_levels_over_the_valence_edge_eV": {"r²SCAN": {"+3/+2": 1.39, "+2/+1": 3.33, "+1/0": 4.12}, "r²SCAN+rVV10": {"+3/+2": 1.4, "+2/+1": 3.31, "+1/0": 4.1}, "PBEsol": {"+3/+2": 0.88, "+2/+1": 3.08, "+1/0": 3.65}, "HSE06": {"+3/+2": 2.24, "+2/+1": 4.19, "+1/0": 5.09}, "DD-PBE0": {"+3/+2": 4.02, "+2/+1": 5.71, "+1/0": 6.84}}, "methods_agree_on": {"the_stablest_charge": true, "the_sign_from_its_crystal": true, "the_sign_from_the_free_atom": true}, "by_charge": {"0": {"mean_from_its_crystal_eV": {"r²SCAN": 1.51, "r²SCAN+rVV10": 1.35, "PBEsol": 1.59}, "mean_from_the_free_atom_eV": {"r²SCAN": -4.16, "r²SCAN+rVV10": -4.61, "PBEsol": -5.2, "HSE06": -3.94, "DD-PBE0": -3.67}, "r²SCAN_lowest_sites": {"cell 1": {"from_its_crystal_eV": 1.83, "film's_bonds_changed": {"broken": {"Si–O": 4}, "made": {"Si–Si": 1, "Si–O": 1}}, "neighbours_Å": "O 1.95, O 1.98, O 1.99, Si 2.73", "cell's_moment_μB": 0, "highest_filled_level": {"over_the_film's_valence_edge_eV": 2.68, "share_on_the_guest": 0.25}, "lowest_empty_level": {"over_the_film's_valence_edge_eV": 5.04, "share_on_the_guest": 0.64}, "atoms_within_3.6_Å_of_the_guest_xyz": "O -1.34 0.26 -1.39; O 1.79 0.02 0.84; O -0.34 1.79 0.79; Si 2.00 0.55 -1.77; O 1.57 -2.44 -0.99; Si 2.52 1.22 1.61; O -1.79 -2.74 0.23; Si -1.60 1.11 -2.72; Si 0.16 2.62 2.10; O 1.70 2.12 -2.10; O 1.43 1.81 2.66; O -3.44 -0.82 0.48"}, "cell 2": {"from_its_crystal_eV": 1.18, "film's_bonds_changed": {"broken": {"Si–O": 4}, "made": {"Si–Si": 1, "Si–O": 1}}, "neighbours_Å": "O 1.96, O 1.97, O 2.00, O 2.43, Si 2.82", "cell's_moment_μB": 0, "highest_filled_level": {"over_the_film's_valence_edge_eV": 2.65, "share_on_the_guest": 0.18}, "lowest_empty_level": {"over_the_film's_valence_edge_eV": 5.59, "share_on_the_guest": 0.62}, "atoms_within_3.6_Å_of_the_guest_xyz": "O 0.95 1.31 -1.10; O -1.83 0.60 0.42; O 0.52 0.20 1.92; O 1.28 -2.06 0.02; Si -1.84 -0.83 -1.97; O 2.97 -0.14 0.65; Si -2.76 -0.38 1.30; O -1.94 -1.75 1.69; O -1.53 0.59 -2.78; Si 0.33 1.49 2.85; Si 1.71 1.13 -2.51; O 2.00 -0.47 -2.67; O -0.16 2.76 1.96; Si 2.85 -1.77 0.69"}}}, "+1": {"mean_from_its_crystal_eV": {"r²SCAN": 0.58, "r²SCAN+rVV10": 0.39, "PBEsol": 0.74}, "mean_from_the_free_atom_eV": {"r²SCAN": -5.09, "r²SCAN+rVV10": -5.57, "PBEsol": -6.04, "HSE06": -5.26, "DD-PBE0": -5.4}, "r²SCAN_lowest_sites": {"cell 1": {"from_its_crystal_eV": 0.75, "charge_correction_in_that_eV": 0.41, "film's_bonds_changed": {"broken": {"Si–O": 2}, "made": {"Si–Si": 1}}, "neighbours_Å": "O 1.93, O 2.03, O 2.33, O 2.34, O 2.51, O 2.54, O 2.98", "cell's_moment_μB": 1.0, "guest's_Hirshfeld_moment_μB": 0.7, "highest_filled_level": {"over_the_film's_valence_edge_eV": 3.48, "share_on_the_guest": 0.63}, "lowest_empty_level": {"over_the_film's_valence_edge_eV": 4.94, "share_on_the_guest": 0.69}, "atoms_within_3.6_Å_of_the_guest_xyz": "O 1.71 0.32 0.83; O 0.34 1.60 -1.20; O 0.68 -2.02 -0.96; O -1.16 1.58 1.28; O -0.17 -2.09 1.38; O -2.14 -1.36 0.04; O 2.23 -0.17 -1.97; Si -1.78 -1.83 1.58; Si 1.56 1.34 -2.24; Si 0.65 -3.09 0.35; O -0.61 -0.37 -3.09; Si -1.53 0.86 2.75; Si 1.83 -1.72 -2.13; O -2.18 -0.60 2.53; Si 3.23 0.11 1.31; Si -1.35 3.21 0.88"}, "cell 2": {"from_its_crystal_eV": 0.41, "charge_correction_in_that_eV": 0.44, "film's_bonds_changed": {"broken": {"Si–O": 4}, "made": {"Si–O": 2}}, "neighbours_Å": "O 1.88, O 1.97, O 2.19, O 2.22, O 2.26, O 2.29", "guest's_Bader_charge_e": 2.68, "cell's_moment_μB": 1.0, "guest's_Hirshfeld_moment_μB": 0.02, "highest_filled_level": {"over_the_film's_valence_edge_eV": 3.62, "share_on_the_guest": 0.01}, "lowest_empty_level": {"over_the_film's_valence_edge_eV": 4.74, "share_on_the_guest": 0.65}, "atoms_within_3.6_Å_of_the_guest_xyz": "O -0.92 1.15 -1.17; O 0.28 1.20 1.53; O -0.63 -2.07 -0.31; O 2.17 0.38 -0.24; O -1.59 -0.70 1.45; O 1.03 -1.09 -1.73; Si -1.68 -2.29 0.89; Si 2.51 -0.42 -1.70; Si 0.33 -2.76 -1.79; Si -1.40 2.63 -1.68; Si 3.21 0.76 1.03; Si 0.13 1.53 3.11; O 2.83 -0.35 2.17"}}}, "+2": {"mean_from_its_crystal_eV": {"r²SCAN": 0.44, "r²SCAN+rVV10": 0.21, "PBEsol": 0.47}, "mean_from_the_free_atom_eV": {"r²SCAN": -5.23, "r²SCAN+rVV10": -5.75, "PBEsol": -6.31, "HSE06": -5.67, "DD-PBE0": -6.0}, "r²SCAN_lowest_sites": {"cell 1": {"from_its_crystal_eV": 0.67, "charge_correction_in_that_eV": 1.56, "film's_bonds_changed": {"broken": {"Si–O": 2}, "made": {"Si–Si": 1}}, "neighbours_Å": "O 1.89, O 1.91, O 2.30, O 2.34, O 2.45, O 2.65, O 2.67, O 2.95", "cell's_moment_μB": 0, "lowest_empty_level": {"over_the_film's_valence_edge_eV": 3.06, "share_on_the_guest": 0.68}, "atoms_within_3.6_Å_of_the_guest_xyz": "O 1.55 0.25 1.05; O 0.21 1.58 -1.06; O 0.51 -2.12 -0.73; O -1.21 1.37 1.45; O 1.85 -0.25 -1.58; O -2.24 -1.40 0.24; O -0.28 -2.12 1.60; Si 1.46 1.32 -2.12; O -0.73 -0.43 -2.82; Si 1.67 -1.84 -1.90; Si -1.91 -1.95 1.76; Si 0.51 -3.18 0.60; Si 3.10 0.03 1.53; Si -1.64 0.75 2.98; Si -1.44 3.04 1.07"}, "cell 2": {"from_its_crystal_eV": 0.21, "charge_correction_in_that_eV": 1.57, "film's_bonds_changed": {"broken": {"Si–O": 4}, "made": {"Si–O": 2}}, "neighbours_Å": "O 1.87, O 1.92, O 2.19, O 2.23, O 2.30, O 2.48", "guest's_Bader_charge_e": 2.67, "cell's_moment_μB": 0, "highest_filled_level": {"over_the_film's_valence_edge_eV": -1.13, "share_on_the_guest": 0.0}, "lowest_empty_level": {"over_the_film's_valence_edge_eV": 3.08, "share_on_the_guest": 0.03}, "atoms_within_3.6_Å_of_the_guest_xyz": "O -0.86 1.08 -1.25; O 0.24 1.21 1.47; O 2.15 0.28 -0.34; O -1.57 -0.77 1.38; O -0.59 -2.19 -0.33; O 1.09 -1.37 -1.75; Si -1.69 -2.36 0.88; Si 2.52 -0.53 -1.79; Si 0.43 -2.91 -1.53; Si 3.21 0.70 0.92; Si -1.38 2.56 -1.78; Si 0.12 1.50 3.07; O 2.80 -0.41 2.05"}}}, "+3": {"mean_from_its_crystal_eV": {"r²SCAN": 2.23, "r²SCAN+rVV10": 1.94, "PBEsol": 2.4}, "mean_from_the_free_atom_eV": {"r²SCAN": -3.44, "r²SCAN+rVV10": -4.01, "PBEsol": -4.39, "HSE06": -4.14, "DD-PBE0": -4.9}, "r²SCAN_lowest_sites": {"cell 1": {"from_its_crystal_eV": 2.66, "charge_correction_in_that_eV": 3.42, "film's_bonds_changed": "none", "neighbours_Å": "O 2.19, O 2.23, O 2.31, O 2.35, O 2.36, O 2.37, O 2.41", "guest's_Bader_charge_e": 2.26, "cell's_moment_μB": 1.0, "guest's_Hirshfeld_moment_μB": 0.78, "highest_filled_level": {"over_the_film's_valence_edge_eV": 0.67, "share_on_the_guest": 0.71}, "lowest_empty_level": {"over_the_film's_valence_edge_eV": 1.7, "share_on_the_guest": 0.71}, "atoms_within_3.6_Å_of_the_guest_xyz": "O -1.20 -0.38 -1.79; O 1.49 0.93 1.38; O 2.19 -0.70 -0.30; O -0.51 -2.29 0.17; O 0.78 1.13 -1.91; O -2.03 0.29 1.18; O -0.96 2.21 0.11; Si 2.68 -0.27 1.25; Si -0.25 0.38 -2.97; Si -1.78 1.91 1.52; O -0.63 1.86 2.67; O 1.21 -2.56 -1.79; Si 0.99 2.02 2.63; Si -0.12 -3.25 -1.22; Si -2.85 -0.83 -1.91; O 2.35 -1.48 2.22; Si 2.64 -2.04 -1.26; Si -1.24 -2.95 1.58; Si 1.91 2.43 -1.82"}, "cell 2": {"from_its_crystal_eV": 1.81, "charge_correction_in_that_eV": 3.22, "film's_bonds_changed": {"broken": {"Si–O": 2}, "made": {"Si–O": 2}}, "neighbours_Å": "O 1.97, O 2.25, O 2.36, O 2.36, O 2.37, O 2.41", "guest's_Bader_charge_e": 2.23, "cell's_moment_μB": 1.0, "guest's_Hirshfeld_moment_μB": 0.8, "highest_filled_level": {"over_the_film's_valence_edge_eV": 0.98, "share_on_the_guest": 0.73}, "lowest_empty_level": {"over_the_film's_valence_edge_eV": 2.47, "share_on_the_guest": 0.71}, "atoms_within_3.6_Å_of_the_guest_xyz": "O 1.50 -0.70 -1.08; O 0.62 -1.64 1.41; O -0.60 1.38 -1.81; O -1.56 -0.90 -1.53; O -1.82 0.64 1.36; O 1.55 0.58 1.74; O 1.97 1.73 -1.48; O -0.19 -2.96 -0.70; Si 1.81 -0.96 2.34; Si -1.76 0.44 -2.53; Si 2.65 0.25 -1.69; Si 0.26 -3.17 0.83; Si 0.72 2.25 -2.36; Si -1.14 -2.52 -1.93; O -1.39 3.14 0.63; Si -1.92 2.27 1.87; Si -2.90 -0.56 1.96"}}}}, "doubts": ["The cells are too small for a higher charge, which may be stabler."], "run_times": ["the guest's starting places, by geometry alone, 2 runs: 12 to 14 s each on 4 vCPUs (AMD EPYC 9755).", "relaxations with a learned potential, and not DFT, 16 runs (121 atoms): 3 to 20 s each on one shared H100.", "relaxations at each charge, in r²SCAN at the searches' cutoff, in our DFT code, 2 runs (121 atoms): 125 to 126 s each on one H100.", "single points in r²SCAN, then r²SCAN+rVV10, then PBEsol, with the search for lower states, in our DFT code, 10 runs (120 to 121 atoms): 51 to 496 s each on 8 vCPUs (AMD EPYC, AMD EPYC 9755).", "single points in HSE06, then DD-PBE0, with the search for lower states, in our DFT code, 2 runs (120 atoms): 13 to 21 s each on one H200.", "relaxations of the film with the guest taken out, in r²SCAN at the searches' cutoff, in our DFT code, 4 runs (120 atoms): 289 to 603 s each on 4 vCPUs (AMD EPYC 9755).", "single points in r²SCAN, with the search for lower states, in our DFT code, 4 runs (120 atoms): 100 to 307 s each on 8 vCPUs (AMD EPYC 9755).", "single points in HSE06, then DD-PBE0, with the search for lower states, in our DFT code, 8 runs (121 atoms): 24 to 50 s each on one H100.", "relaxations at each charge, in r²SCAN at the searches' cutoff, in our DFT code, 4 runs (121 atoms): 131 to 610 s each on 4 vCPUs (AMD EPYC).", "the free atom in r²SCAN, in our DFT code (1 atoms): 1,480 s on 8 vCPUs (AMD EPYC 9755).", "the free atom in r²SCAN+rVV10, in our DFT code (1 atoms): 1,393 s on 8 vCPUs (AMD EPYC 9755).", "the free atom in PBEsol, in our DFT code (1 atoms): 1,204 s on 8 vCPUs (AMD EPYC 9755).", "the free atom in HSE06, in our DFT code (1 atoms): 2,988 s on 8 vCPUs (AMD EPYC 9755).", "the free atom in DD-PBE0, in our DFT code (1 atoms): 2,624 s on 8 vCPUs (AMD EPYC 9755).", "the guest's own crystal, relaxed in r²SCAN, in our DFT code (2 atoms): 22 s on 8 vCPUs (AMD EPYC 9755).", "the guest's own crystal, relaxed in r²SCAN+rVV10, in our DFT code (2 atoms): 23 s on 8 vCPUs (AMD EPYC 9755).", "the guest's own crystal, relaxed in PBEsol, in our DFT code (2 atoms): 19 s on 8 vCPUs (AMD EPYC 9755)."]}